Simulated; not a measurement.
{"formula": "Sc2VO4(AsO4)", "space_group": "I-4m2", "property": "piezoelectric response", "method": {"name": "r²SCAN, from the Berry phases and stresses of strained cells, the Born charges and the vibrations at Γ, at 0 K", "program": "dft", "known_error": "In our tests of r²SCAN on three crystals like wurtzite, d₃₃ was 2 to 20% from the measured one, and a soft crystal's coefficients, or those whose electrons' and atoms' parts largely cancel, can be much further off."}, "notes": ["The coefficients are the independent ones of one domain, in Voigt's notation, with x along a and y in the plane of a and b. e is for a held strain, and d for a free crystal. Both change sign in the inverted crystal.", "The remaining notes are on the crystal's structure and ground state.", "In our tests on thirteen oxides of pentavalent V, the gap in r²SCAN was from 13% narrower than the measured one to 30% wider, and more often wider."], "caution": "Some of these results are doubtful; see the notes after them.", "values": {"largest_longitudinal_e_C_per_m2": 0.03, "largest_longitudinal_d_pC_per_N": 0.3, "largest_shear_d_pC_per_N": 3.3, "size_of_hydrostatic_d_pC_per_N": 0.0, "largest_longitudinal_g_mV_m_per_N": 2.3, "largest_thickness_coupling_k2_percent": 0.0, "largest_shear_thickness_coupling_k2_percent": 0.3, "largest_clamped_film_e31f_C_per_m2": 0.34, "largest_harvesting_figure_GPa": 0.63, "e_C_per_m2": {"e15": -0.13, "e31": 0.34}, "d_pC_per_N": {"d15": -2.4, "d31": 1.6}, "elastic_constants_GPa": {"C11": 276, "C12": 70.6, "C13": 114, "C33": 345, "C44": 55.7, "C66": 36.1}}, "structure": {"cell": {"a": 6.753, "c": 6.119}, "sites": [["Sc", "2a", 0, 0, 0], ["Sc", "2c", 0, 0.5, 0.25], ["V", "2b", 0, 0, 0.5], ["As", "2d", 0, 0.5, 0.75], ["O", "8i", 0.1915, 0, 0.6806], ["O", "8i", 0.3123, 0, 0.0687]], "relaxed_in": "r²SCAN", "starting_structure": "a calculated one, made by putting other elements into a structure from the Materials Project or the Crystallography Open Database and relaxing it with the learned potential PET-OMat"}, "ground_state": {"method": "r²SCAN", "program": "dft", "energy_above_hull_meV_per_atom": 1, "magnetic_order": "none"}, "notes_on_the_results": {"notes": ["The longitudinal e is largest in size along (x, y, z) = (0.82, 0.00, 0.58), at +0.03 C/m². Of that, −0.19 comes from the electrons with the atoms held, and +0.22 from the atoms' shifts, to which the vibration at 187 cm⁻¹ (90% Sc, by kinetic energy) gives +0.23.", "A plate's most nearly longitudinal thickness vibration has a coupling k² of under 0.1%, however the plate is cut. A shear thickness vibration's k² is up to 0.3%, with the normal along a. Its motion is along (x, y, z) = (0.00, 0.00, 1.00), with an e of 0.13 C/m² in size and a stiffness at zero field of 55.7 GPa. The static permittivity along that normal is 12.1.", "In a film that its substrate holds in the plane, the transverse coefficient e₃₁,f, which is the charge on its faces for a stretch in the plane, is up to 0.34 C/m² in size, with the film's normal along c. With that normal, e₃₁,f is −0.34 C/m² for a stretch along (x, y, z) = (0.00, 1.00, 0.00), against +0.34 for one across that. Of the −0.34, +0.14 comes from the electrons with the atoms held, and −0.48 from the atoms' shifts, to which the vibration at 187 cm⁻¹ (90% Sc, by kinetic energy) gives −0.60. The harvesting figure e₃₁,f²/ε is up to 0.63 GPa, with the normal along c, where the film's relative permittivity is 20.3.", "In size, the largest longitudinal d is 0.3 pC/N, along (x, y, z) = (0.82, 0.00, 0.58). The largest voltage coefficient g of a plate with electrodes on its faces, which is d over the free crystal's permittivity, both along its normal, is 2.3 mV m/N, along (x, y, z) = (0.86, 0.00, 0.51). The largest shear coefficient of any cut is 3.3 pC/N in size, with the field along c, and the shear in the plane normal to the field. The crystal isn't polar, so an equal pressure on all sides gives no polarisation.", "The electrons' and the atoms' parts largely cancel, so e and the figures that follow from it are rough."]}, "run_times": {"this_property": ["r²SCAN DFPT Γ-point phonons, permittivity and Born charges with their ground state (12 atoms, 4×4×4 k-mesh, further k-points of its own for the field's response): 20 s on 16 vCPUs (AMD EPYC).", "r²SCAN single point with Berry-phase polarisation, 5 runs (12 atoms, 5×5×5 k-mesh): 10 to 18 s each on 4 vCPUs (AMD EPYC), summing to 73 s.", "Together these used 10 vCPU-minutes."]}}